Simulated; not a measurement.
{"formula": "Ba2AuAs3", "space_group": "Fmmm", "property": "Bader charges", "method": {"name": "r²SCAN+rVV10, with Bader's analysis of the density", "program": "our DFT code", "known_error": "In our tests on over 100 crystals, our DFT code's and VASP's mean charges of an element differed by 0.01 e in the median, and by about 0.3 e at most, in perchlorates, where our DFT code's match a calculation with all the electrons."}, "notes": ["Sites are numbered by element in the order of the structure's list, and are given only where an element's atoms differ by 0.05 e or more.", "A Bader charge is not an oxidation state: in a salt it's usually smaller, and in an alloy it also counts how the atoms share the space.", "Our own script averages the atoms' charges, and gives any maximum of the density on a bond between two like atoms of a non-metal or metalloid to those atoms.", "Electrons between the atoms, as in an electride, count as an atom's unless the density has a maximum there.", "The values leave out spin–orbit coupling."], "values": {"mean_charges_e": {"Ba": 1.34, "Au": -0.68, "As": -0.67}, "charges_of_unlike_sites_e": {"As1": -0.71, "As2": -0.65}, "mean_basin_volumes_Å3": {"Ba": 27.1, "Au": 28.0, "As": 28.6}}, "structure": {"cell": {"a": 9.238, "b": 9.597, "c": 15.166}, "sites": [["Ba", "8f", 0.25, 0.25, 0.25], ["Ba", "8g", 0.2357, 0, 0], ["Au", "8i", 0, 0, 0.3269], ["As", "8i", 0, 0, 0.1624], ["As", "16m", 0, 0.224, 0.4176]], "relaxed_in": "r²SCAN+rVV10", "starting_structure": "a calculated one from the Alexandria database"}, "ground_state": {"method": "r²SCAN+rVV10", "program": "our DFT code", "energy_above_hull_meV_per_atom": 79, "magnetic_order": "none"}, "run_times": {"this_property": ["Our DFT code, r²SCAN+rVV10 single point with Bader charges (12 atoms, 288 k-points): 26 s on 16 vCPUs (Intel Xeon)."]}}